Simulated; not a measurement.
{"formula": "Yb5Ni4Ge10", "space_group": "P4/mbm", "property": "Bader charges", "method": {"name": "r²SCAN, with Bader's analysis of the density", "program": "our DFT code", "known_error": "In our tests on over 100 crystals, our DFT code's and VASP's mean charges of an element differed by 0.01 e in the median, and by about 0.3 e at most, in perchlorates, where our DFT code's match a calculation with all the electrons."}, "notes": ["Sites are numbered by element in the order of the structure's list, and are given only where an element's atoms differ by 0.05 e or more.", "A Bader charge is not an oxidation state: in a salt it's usually smaller, and in an alloy it also counts how the atoms share the space.", "Our own script averages the atoms' charges, and gives any maximum of the density on a bond between two like atoms of a non-metal or metalloid to those atoms.", "Electrons between the atoms, as in an electride, count as an atom's unless the density has a maximum there.", "The values leave out spin–orbit coupling.", "The remaining notes are on the crystal's structure and ground state.", "r²SCAN binds trivalent Yb too weakly, by about 0.6 eV for each Yb atom beyond its usual error, and divalent YbCl₂ by 0.4, in our tests against measurement. It also puts Yb's filled 4f levels too high, which narrows the gap of a compound of divalent Yb or closes it."], "caution": "The crystal's structure or ground state is in some doubt; see the notes after the results.", "values": {"mean_charges_e": {"Yb": 1.41, "Ni": -0.47, "Ge": -0.51}, "charges_of_unlike_sites_e": {"Yb1": 1.4, "Yb2": 1.44, "Yb3": 1.38, "Ge1": -0.93, "Ge2": -0.49, "Ge3": -0.33}, "mean_basin_volumes_Å3": {"Yb": 15.4, "Ni": 14.3, "Ge": 20.2}}, "structure": {"cell": {"a": 12.684, "c": 4.184}, "sites": [["Yb", "2a", 0, 0, 0], ["Yb", "4h", 0.1093, 0.6093, 0.5], ["Yb", "4h", 0.3212, 0.8212, 0.5], ["Ni", "8i", 0.0267, 0.2438, 0], ["Ge", "4g", 0.4311, 0.9311, 0], ["Ge", "8i", 0.1549, 0.7993, 0], ["Ge", "8j", 0.0004, 0.1648, 0.5]], "relaxed_in": "r²SCAN", "starting_structure": "a calculated one from the Materials Project"}, "ground_state": {"method": "r²SCAN", "program": "our DFT code", "energy_above_hull_meV_per_atom": 23, "magnetic_order": "none"}, "notes_on_the_results": {"notes": ["The remaining notes are on the crystal's structure and ground state.", "Spin–orbit coupling takes the ground state's density of states at the Fermi level from 0.74 to 1.66 per eV per atom. So large a change may come from a sharp peak, and is then unreliable."]}, "run_times": {"this_property": ["Our DFT code, r²SCAN single point with Bader charges (38 atoms, 192 k-points): 4.2 min on 16 vCPUs (Intel Xeon)."]}}